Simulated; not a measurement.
{"formula": "CdTe", "space_group": "P6_3mc", "property": "point defect", "of": {"defect": "Cr on Cd's site"}, "method": {"name": "HSE06 supercell at one k-point, with the atoms held where r²SCAN+rVV10 left them after a search in PBEsol, and corrected for its size", "program": "VASP 6.6.1, with our DFT code for the band gap and the permittivities, and pydefect 0.10.1 for the correction", "known_error": "Twelve levels of V to Ni in five semiconductors, none an oxide or halide, lay 0.2 eV too near the valence band on average and up to 0.75."}, "notes": ["Charges from +4 to −2 were calculated, in a supercell of 48 atoms whose images lie 11.9 Å apart. There, at one mean-value k-point, away from Γ, VASP relaxed 37 defect structures with PBEsol, and then, with r²SCAN+rVV10, the best at each charge that the defect held. A relaxation stops, often at its first step in the second functional, once it is predicted to gain under 4 meV more in the first or 8 meV in the second, and that gain is counted. One that runs out of steps may have up to 50 meV left. The size correction (after Kumagai and Oba) uses a static permittivity of 10.0 to 10.4 by axis.", "Where Cr has a partly filled d or f shell, its levels are less sure, since its structures and spins are r²SCAN's, and a hybrid too can misplace such a shell.", "The remaining notes are on the crystal's structure and ground state.", "The gap in r²SCAN+rVV10 is typically 20 to 30% too narrow, by our tests.", "With spin–orbit coupling a gap in r²SCAN+rVV10 is usually too narrow, so it needn't be nearer the real one than the gap without."], "caution": "Some of these results are doubtful; see the notes after them.", "structure": {"cell": {"a": 4.605, "c": 7.55}, "sites": [["Cd", "2b", "1/3", "2/3", 0], ["Te", "2b", "1/3", "2/3", 0.3742]], "relaxed_in": "r²SCAN+rVV10", "starting_structure": "a calculated one from the Materials Project"}, "values": {"host_band_gap_eV": 1.61, "stable_charges": [1, 0, -1], "transition_levels": [{"charges": "+1/0", "above_valence_band_eV": 0.04, "below_conduction_band_eV": 1.58}, {"charges": "0/-1", "above_valence_band_eV": 1.38, "below_conduction_band_eV": 0.23}]}, "measured": ["Measured on CdTe (F-43m): defect level above the valence band 1.3 eV (for Cr, single acceptor (0/-))."], "ground_state": {"method": "r²SCAN+rVV10", "program": "our DFT code", "energy_above_hull_meV_per_atom": 0, "magnetic_order": "none"}, "notes_on_the_results": {"notes": ["VASP then ran HSE06 on four of the defect's structures and on the perfect cell, with the atoms held. Those are the states that were stable in r²SCAN or might become so, and the hybrid hasn't tested any other charge. The valence-band top is the perfect cell's highest level, moved by r²SCAN's step from its k-point to the true top, and the gap of 1.6 eV is HSE06's by our DFT code. These values leave out spin–orbit coupling, which narrows the ground state's gap by 0.26 eV.", "As the Fermi level rises through the gap, the defect's charge goes from +1 to 0, then −1. (+1/0) lies 0.04 eV above the valence-band top and 1.58 eV below the conduction-band bottom. (0/−1) lies 1.38 eV above the valence-band top and 0.23 eV below the conduction-band bottom.", "Counting from the valence-band top, the study from r²SCAN+rVV10's energies, in the same gap, has (+1/0) at 0.35 eV; (0/−1) at 1.27 eV.", "At a charge of +1, with three unpaired electrons and 84% of the atoms' spin on one Cr, it has 4 Te at 2.68 Å, where Cd had 4 Te at 2.82 Å. At a charge of 0, with four unpaired electrons and 94% of the atoms' spin on one Cr, it has 4 Te at 2.71 to 2.74 Å, where Cd had 4 Te at 2.82 Å. At a charge of −1, with five unpaired electrons and 94% of the atoms' spin on one Cr, it has 4 Te at 2.71 to 2.74 Å, where Cd had 4 Te at 2.82 Å.", "Places off the site weren't searched at a charge of +4, and so small an ion may lie lower at one. Only the nearest neighbours are listed, so longer bonds may be left out.", "The level (+1/0) lies so near the valence-band top that the charge +1 may not be stable.", "Another form of this crystal is 3 meV per atom lower, so this one may be unstable to a distortion that this supercell can't hold."]}, "run_times": {"this_property": ["Our DFT code, r²SCAN single point, 2 runs (4 atoms): 6 s (75 k-points) and 7 s (320 k-points) on 4 vCPUs (AMD EPYC).", "Our DFT code, r²SCAN single point with band energies, 3 runs (4 atoms): from 6 s (75 k-points, bands at 3 k-points) to 10 s (75 k-points, bands at 60 k-points) on 4 vCPUs, summing to 22 s.", "Our DFT code, HSE06 single point (4 atoms, 144 k-points): 20 s on 16 vCPUs (AMD EPYC).", "Our DFT code, r²SCAN DFPT Γ-point phonons, permittivity and Born charges with their ground state (4 atoms, 196 k-points, 600-point k-mesh for the density and further k-points of its own for the field's response): 91 s on 4 vCPUs (AMD EPYC).", "pydefect, finite-size charge corrections, 38 runs: 2 to 8 s each on 4 vCPUs, summing to 1.7 min.", "Its runs, timed or not, include those on the perfect crystal, and the semilocal search for the defect's structures."]}}